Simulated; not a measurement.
{"title": "The residual resistivity of Al3Ti (D022) with vacancies on sites of Ti, 12.0 for each 100 of all its sites, which is 48% of its Ti sites", "composition, at.%": {"Ti": 14.8, "Al": 85.2}, "the perfect crystal": "Al3Ti (D022), I4/mmm (139)", "series": ["The residual resistivity of Al3Ti (D022) with vacancies on sites of Ti", "The residual resistivity of Al3Ti (D022) with defects, about 12 for each 100 of all the crystal's sites", "The residual resistivity of aluminides with vacancies on sites of the other element, about 12 for each 100 of all the crystal's sites"], "method": "The Kubo–Greenwood formula, summed by our own script on the levels and velocities of plane-wave PAW DFT in VASP 6.6.1, in r²SCAN, PBEsol and LDA, all on structures that PBEsol relaxed at 400 eV on 2×2×2 k-points. Each method has one self-consistent run on each cell, on 8 other inequivalent k-points, at 400 eV, with a Gaussian smearing of 0.1 eV and the PBE PAW datasets Al and Ti_pv. The runs have no spin, and no moments were tried. A periodic cell conducts perfectly by itself, so each one's conductivity, as a mean over directions, was summed with an added scattering rate η of 0.1 to 0.5 eV (a Lorentzian's half width), and fitted to 1/(ρ + aη) + cη. The result is the cells' mean ρ, and the extrapolation is our own. The atoms are at rest, so it leaves out phonons, as well as grain boundaries, surfaces, spin–orbit coupling and localisation beyond the cell.", "structures found by": "Three supercells of different shapes each had 48 Ti and 144 Al sites. In each, 23 random Ti atoms were taken out. Each cell was shaken and relaxed on the learned potential PET-MAD, and PBEsol then relaxed its atoms and its cell. The disorder is frozen in, and wasn't annealed. We didn't calculate whether the crystal would hold so much, or would hold it in this form, so a real film may instead have other defects, clusters or a second phase.", "our tests": "We compared about 680 of our results with about 3 defects for each 100 sites, in PBEsol, with the dilute limit by another method and program, which they needn't match exactly. In hosts with ample carriers, about 530 defects with no spin gave a median of 0.99 times that limit, with four fifths between 0.78 and 1.22 times, and all between 0.3 and 2.5. Another 70 weak scatterers, whose limit is under 5 µΩ·cm, gave 0.8 to 2.3 times, and 34 that were run with spin 0.2 to 1.9. In semimetals and other hosts with few carriers, 46 gave 0.1 to 3.3 times. That leaves out the cases that we call unresolved and ten whose guests lay in another place, and no larger amount was compared. The functionals share these errors, so their spread is no bound on them.", "lab check": "This method narrowly passed its lab check on crystals. r²SCAN (or PBEsol, for three with moments) was off by a factor of 1.32 on average, where our limit for passing is 1.35, against the measured residual resistivities of 21 crystals with 2 to 26% of vacancies or solutes. It gave 0.6 to 1.3 times the measured value, but 3.5 times for one nitride whose perfect crystal is unstable. It put in the right order all ten pairs that differ only in amount, and whose measured values differ by over 20%. None had interstitials or exchanged atoms, and none was of NiAl, TiN, Ru, Mo, Rh or Ir.", "doubts": ["Some of these results are doubtful; see the notes after them."], "results": {"r²SCAN": {"the residual resistivity, in µΩ·cm": 122, "the same from each cell alone, µΩ·cm": [134, 122, 110], "the same from η of 0.2 to 0.6 eV, µΩ·cm": 123, "the same for the perfect crystal, which should give zero, µΩ·cm": 2.1, "states at the Fermi level, per eV and atom": 0.42, "the perfect crystal's states there": 0.4}, "PBEsol": {"the residual resistivity, in µΩ·cm": 120, "the same from each cell alone, µΩ·cm": [133, 120, 108], "the same from η of 0.2 to 0.6 eV, µΩ·cm": 122, "the same for the perfect crystal, which should give zero, µΩ·cm": 2.6, "states at the Fermi level, per eV and atom": 0.46, "the perfect crystal's states there": 0.42}, "LDA": {"the residual resistivity, in µΩ·cm": 121, "the same from each cell alone, µΩ·cm": [134, 121, 109], "the same from η of 0.2 to 0.6 eV, µΩ·cm": 122, "the same for the perfect crystal, which should give zero, µΩ·cm": 2.7, "states at the Fermi level, per eV and atom": 0.47, "the perfect crystal's states there": 0.43}}, "the methods' range, as % of their mean": 2, "the resistivity over the number of defects for each 100 of all the sites, µΩ·cm": {"r²SCAN": 10, "PBEsol": 10, "LDA": 10}, "each element's rough share of the states at the Fermi level within the atoms' spheres, in r²SCAN, %": {"Ti": 69, "Al": 31}, "the relaxed cells, in PBEsol": {"density, g/cm³": 2.9, "the perfect crystal's density, g/cm³": 3.43, "swelling over the perfect crystal with as many sites, % by volume (unsure by 0.5 points or more)": -2.7, "the largest principal strain of any cell against the perfect crystal, at equal volumes, % (unsure by up to 2 points)": 6.2, "rms move of the atoms from their sites, Å": 0.18, "shortest and typical distance from an atom of the first element to the nearest of the second, Å": {"Ti–Ti": [3.48, 3.79], "Ti–Al": [2.6, 2.71], "Al–Al": [2.48, 2.7]}}, "the first cell": {"vectors, Å": [[-8.049, 7.074, -8.483], [4.045, 10.646, 8.491], [11.97, 3.533, -8.391]], "atoms, Å": [["Al", 4.02, 10.38, -12.55], ["Al", 4.0, 12.14, -14.68], ["Al", -5.83, 6.75, -6.15], ["Al", -1.99, 8.84, -8.37], ["Al", 5.89, 3.52, -2.15], ["Al", -0.13, 8.83, -10.36], ["Al", -3.92, 6.88, -4.14], ["Al", -4.04, 8.69, -6.31], ["Al", -1.98, 6.89, -6.25], ["Al", 10.01, 8.84, -8.39], ["Al", -1.87, 7.05, -2.18], ["Al", 0.06, 5.15, -2.08], ["Al", 0.01, 7.15, -4.22], ["Al", -0.04, 8.94, -6.39], ["Al", 1.93, 7.02, -6.26], ["Al", 1.9, 8.94, -8.33], ["Al", 2.01, 10.51, -10.59], ["Al", 3.98, 8.7, -10.31], ["Al", 4.05, 14.19, -12.69], ["Al", 12.0, 8.83, -6.38], ["Al", -5.99, 10.53, -6.35], ["Al", 2.01, 5.34, 0.0], ["Al", 1.94, 7.14, -2.16], ["Al", 3.9, 5.32, -2.11], ["Al", 3.93, 7.14, -4.18], ["Al", 3.93, 8.91, -6.23], ["Al", 5.96, 6.99, -6.18], ["Al", 6.09, 8.95, -8.27], ["Al", 5.94, 10.54, -10.5], ["Al", 8.1, 8.69, -10.42], ["Al", -4.05, 10.66, -4.29], ["Al", 4.01, 5.46, 2.03], ["Al", -2.17, 10.63, -6.27], ["Al", 5.98, 5.3, -0.04], ["Al", 5.95, 7.26, -2.15], ["Al", -0.08, 12.33, -10.49], ["Al", 7.91, 7.08, -4.15], ["Al", 8.07, 8.83, -6.3], ["Al", 10.06, 6.96, -6.3], ["Al", 1.91, 12.46, -8.51], ["Al", 9.87, 7.13, -2.15], ["Al", 3.94, 12.38, -10.53], ["Al", 9.8, 12.45, -8.51], ["Al", -2.04, 10.71, -2.29], ["Al", -0.02, 9.0, -2.12], ["Al", -0.06, 10.76, -4.31], ["Al", -0.27, 12.51, -6.43], ["Al", 1.97, 10.85, -6.28], ["Al", 12.14, 10.59, -4.24], ["Al", -0.03, 9.04, 2.03], ["Al", 1.98, 7.28, 2.01], ["Al", 1.95, 9.22, -0.08], ["Al", 1.75, 11.01, -2.13], ["Al", 3.87, 9.22, -2.14], ["Al", 3.62, 11.11, -4.22], ["Al", 4.03, 12.79, -6.76], ["Al", 5.9, 10.8, -6.09], ["Al", 6.19, 12.54, -8.43], ["Al", 6.01, 14.17, -10.76], ["Al", 7.97, 12.33, -10.56], ["Al", 5.98, 15.69, -8.61], ["Al", 13.91, 10.81, -2.14], ["Al", -4.06, 12.56, -2.27], ["Al", 3.88, 7.36, 4.09], ["Al", 3.81, 9.28, 1.95], ["Al", 5.9, 7.44, 2.0], ["Al", 5.92, 9.28, -0.17], ["Al", 5.9, 10.87, -2.78], ["Al", 8.04, 9.12, -2.08], ["Al", 8.05, 10.68, -4.33], ["Al", 8.1, 12.39, -6.37], ["Al", 10.14, 10.68, -6.33], ["Al", -0.21, 14.51, -4.39], ["Al", 8.02, 9.22, 1.82], ["Al", 1.76, 14.25, -6.34], ["Al", 10.02, 8.95, -0.06], ["Al", 10.26, 10.7, -2.18], ["Al", 3.95, 15.84, -10.48], ["Al", -2.37, 12.47, -0.09], ["Al", -2.26, 14.55, -2.35], ["Al", -0.36, 12.72, -2.13], ["Al", 11.79, 14.6, -4.23], ["Al", -0.42, 12.96, 1.84], ["Al", 1.68, 11.05, 2.06], ["Al", 1.59, 12.93, -0.11], ["Al", 2.06, 13.52, -2.98], ["Al", 4.02, 12.43, -1.42], ["Al", 4.35, 13.81, -4.27], ["Al", 4.05, 15.69, -6.37], ["Al", 6.31, 14.31, -6.26], ["Al", 13.92, 12.82, 0.04], ["Al", 13.92, 14.57, -2.51], ["Al", 3.79, 9.22, 6.3], ["Al", 3.82, 11.03, 4.06], ["Al", 4.03, 12.13, 1.28], ["Al", 5.98, 10.76, 2.63], ["Al", 6.39, 11.92, 0.0], ["Al", 6.14, 13.97, -2.1], ["Al", 8.17, 12.26, -2.09], ["Al", 8.1, 14.3, -4.24], ["Al", 8.25, 16.58, -6.04], ["Al", 9.95, 14.34, -6.31], ["Al", -1.69, 15.32, 0.28], ["Al", -1.76, 17.24, -1.92], ["Al", 0.4, 15.41, -1.81], ["Al", -0.03, 17.43, -4.04], ["Al", 8.24, 12.16, 2.16], ["Al", 2.26, 17.58, -6.27], ["Al", 10.05, 12.37, 0.05], ["Al", 9.84, 14.25, -2.12], ["Al", 12.03, 12.67, -2.13], ["Al", 4.14, 17.83, -4.14], ["Al", 11.93, 12.5, 2.07], ["Al", 5.88, 17.63, -6.51], ["Al", 12.21, 17.28, -3.91], ["Al", -3.83, 4.91, -6.2], ["Al", 2.23, 13.7, 2.53], ["Al", 2.24, 15.53, 0.27], ["Al", 2.1, 17.49, -1.95], ["Al", 3.99, 15.61, -2.04], ["Al", 10.05, 4.94, -8.28], ["Al", -1.89, 3.27, -1.95], ["Al", 0.2, 1.35, -1.78], ["Al", 0.17, 3.08, -4.07], ["Al", 0.06, 5.09, -6.18], ["Al", 6.07, 13.78, 2.2], ["Al", 5.91, 15.66, 0.14], ["Al", 1.82, 6.97, -10.36], ["Al", 7.88, 16.01, -2.05], ["Al", 7.04, 18.43, -4.19], ["Al", 8.07, 19.46, -6.6], ["Al", 5.78, 7.89, -13.01], ["Al", -5.98, 8.48, -8.33], ["Al", 2.05, 3.36, -2.0], ["Al", -3.94, 8.61, -10.43], ["Al", 3.88, 3.27, -4.12], ["Al", 3.82, 5.18, -6.25], ["Al", 5.88, 3.54, -6.01], ["Al", 6.0, 5.08, -8.19], ["Al", 6.04, 6.94, -10.37], ["Al", 11.94, 15.7, -1.54], ["Al", -0.08, 10.5, -12.54], ["Al", 8.06, 5.17, -6.23], ["Al", 1.98, 10.3, -14.33], ["Ti", 1.99, 19.3, -4.11], ["Ti", -3.87, 6.77, -8.32], ["Ti", -1.86, 5.05, -4.13], ["Ti", -0.03, 6.95, -8.33], ["Ti", 0.11, 3.34, 0.07], ["Ti", 1.95, 5.15, -4.17], ["Ti", 3.97, 7.01, -8.3], ["Ti", -4.09, 10.54, -8.43], ["Ti", 7.99, 6.99, -8.3], ["Ti", 1.98, 12.33, -12.61], ["Ti", 0.04, 7.19, -0.08], ["Ti", 4.02, 10.65, -8.36], ["Ti", 5.98, 12.27, -12.61], ["Ti", 3.95, 7.31, -0.11], ["Ti", 7.89, 7.24, -0.04], ["Ti", 10.05, 8.87, -4.24], ["Ti", -2.16, 12.61, -4.33], ["Ti", -0.21, 10.86, -0.07], ["Ti", 1.87, 9.12, 4.11], ["Ti", 10.09, 12.48, -4.25], ["Ti", 12.13, 10.67, -0.01], ["Ti", 2.22, 15.83, -4.2], ["Ti", 5.97, 15.95, -4.17], ["Ti", 7.71, 17.83, -8.59], ["Ti", 8.01, 14.05, 0.07]]}, "notes_on_the_results": {"doubts": ["In the relaxation up to 15 of a cell's atoms on sites moved by over 0.6 Å, so many of its defects may have changed their form, and the name says only how they began.", "A cell changed its shape by 6%, which a film's surroundings might not allow."]}, "run_times": ["relaxations with the learned potential PET-MAD, and not DFT, 4 runs (169 to 192 atoms): 29 to 1,176 s each on 4 vCPUs (AMD EPYC, Intel Xeon).", "PBEsol relaxation, in VASP, 6 runs (169 to 192 atoms): 343 to 1,970 s each on 32 vCPUs (AMD EPYC, Intel Xeon).", "r²SCAN single point with optical matrix elements, in VASP, 6 runs (169 to 192 atoms): 886 to 1,608 s each on 32 vCPUs (AMD EPYC).", "PBEsol single point with optical matrix elements, in VASP, 6 runs (169 to 192 atoms): 822 to 1,064 s each on 32 vCPUs (AMD EPYC, Intel Xeon).", "LDA single point with optical matrix elements, in VASP, 6 runs (169 to 192 atoms): 709 to 1,179 s each on 32 vCPUs (AMD EPYC, Intel Xeon)."]}